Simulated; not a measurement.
{"series": "Al (in place of Cu) paired with another guest in Cu", "what_changes": "the other guest", "about": "These values are gathered from the members' own records, and the series may have further members that aren't given here. A pair of members is compared in the methods that have both. The methods disagree on it if two put it in opposite orders, each by more than any stated margin, and it's otherwise too close to tell if one is within that margin. Signs are counted likewise. A percentage is null where the mean size is within the margin. Agreement between methods doesn't show that they're right.", "quantities": [{"quantity": "the greatest binding energy among the forms calculated, positive where the two attract, in eV", "methods_and_checks": ["Plane-wave PAW DFT in VASP 6.6.1, at 0 K and with no zero-point energy, in one periodic supercell of the ideal crystal. The learned potential PET-MAD proposed starts, and r²SCAN relaxed them. PBEsol and RPBE are single points on those structures, scaled to each one's own volume, and might themselves prefer others. All three share r²SCAN's corrections for a denser k-mesh and for elastic images. Against five measured pairs of substitutional metals in Cu and Ag, r²SCAN's mean error is 0.03 eV (29%), and it missed our mark on their differences, so close members may be out of order. It binds six measured pairs with interstitial guests in Nb and Ta 8 to 80% too weakly, which met our mark for two interstitials, and missed it for an interstitial with a substitutional guest. Compounds haven't been checked. In three tests in Al and Cu, a larger cell moved r²SCAN's values by 0.001 to 0.08 eV (2 to 60%)."], "members": [{"member": "Al (in place of Cu)", "note": "r²SCAN's are 3.58 Å apart. Its own record lists doubts.", "r²SCAN": 0.012, "PBEsol": 0.009, "RPBE": 0.013}, {"member": "B (between the sites)", "note": "r²SCAN's are 4.06 Å apart. Its own record lists doubts.", "r²SCAN": 0.008, "PBEsol": 0.002, "RPBE": 0.021}, {"member": "C (between the sites)", "note": "r²SCAN's are 4.04 Å apart. Its own record lists doubts.", "r²SCAN": 0.012, "PBEsol": 0.007, "RPBE": 0.024}, {"member": "Cl (in place of Cu)", "note": "r²SCAN's are 5.10 Å apart.", "r²SCAN": 0.009, "PBEsol": 0.013, "RPBE": 0.024}, {"member": "Co (in place of Cu)", "note": "r²SCAN's are 2.55 Å apart. Its own record lists doubts.", "r²SCAN": 0.036, "PBEsol": 0.142, "RPBE": 0.121}, {"member": "F (in place of Cu)", "note": "r²SCAN's are 1.80 Å apart.", "r²SCAN": 0.453, "PBEsol": 0.445, "RPBE": 0.49}, {"member": "H (between the sites)", "note": "r²SCAN's are 4.00 Å apart.", "r²SCAN": 0.003, "PBEsol": 0.0, "RPBE": 0.006}, {"member": "Mn (in place of Cu)", "note": "r²SCAN's are 3.56 Å apart.", "r²SCAN": 0.022, "PBEsol": 0.02, "RPBE": 0.021}, {"member": "Mo (in place of Cu)", "note": "r²SCAN's are 2.64 Å apart. Its own record lists doubts.", "r²SCAN": 0.09, "PBEsol": 0.066, "RPBE": 0.144}, {"member": "N (between the sites)", "note": "r²SCAN's are 1.85 Å apart.", "r²SCAN": 0.38, "PBEsol": 0.346, "RPBE": 0.407}, {"member": "O (between the sites)", "note": "r²SCAN's are 1.77 Å apart.", "r²SCAN": 0.661, "PBEsol": 0.648, "RPBE": 0.693}, {"member": "P (in place of Cu)", "note": "r²SCAN's are 4.40 Å apart. Its own record lists doubts.", "r²SCAN": -0.004, "PBEsol": -0.007, "RPBE": 0.013}, {"member": "Ru (in place of Cu)", "note": "r²SCAN's are 2.52 Å apart.", "r²SCAN": 0.263, "PBEsol": 0.246, "RPBE": 0.291}, {"member": "S (in place of Cu)", "note": "r²SCAN's are 5.13 Å apart.", "r²SCAN": 0.014, "PBEsol": 0.015, "RPBE": 0.025}, {"member": "Si (in place of Cu)", "note": "r²SCAN's are 4.40 Å apart. Its own record lists doubts.", "r²SCAN": -0.002, "PBEsol": -0.006, "RPBE": 0.006}, {"member": "Ti (in place of Cu)", "note": "r²SCAN's are 3.55 Å apart.", "r²SCAN": 0.046, "PBEsol": 0.03, "RPBE": 0.046}, {"member": "W (in place of Cu)", "note": "r²SCAN's are 2.66 Å apart. Its own record lists doubts.", "r²SCAN": 0.043, "PBEsol": 0.041, "RPBE": 0.098}], "agreement": {"margin": 0.02, "all methods": {"on_each_member's_sign": {"agree": 8, "disagree": 0, "too_close_to_tell": 9}, "on_each_pair's_order": {"agree": 92, "disagree": 1, "too_close_to_tell": 43}}, "PBEsol against r²SCAN": {"on_each_member's_sign": {"agree": 8, "disagree": 0, "too_close_to_tell": 9}, "on_each_pair's_order": {"agree": 94, "disagree": 1, "too_close_to_tell": 41}, "mean_difference": -0.00171, "mean_absolute_difference_as_percent_of_the_mean_size": 12.2, "mean_absolute_difference_in_changes_between_members_as_percent_of_their_mean_size": 12.4}, "RPBE against r²SCAN": {"on_each_member's_sign": {"agree": 9, "disagree": 0, "too_close_to_tell": 8}, "on_each_pair's_order": {"agree": 96, "disagree": 0, "too_close_to_tell": 40}, "mean_difference": 0.0234, "mean_absolute_difference_as_percent_of_the_mean_size": 19.4, "mean_absolute_difference_in_changes_between_members_as_percent_of_their_mean_size": 13.9}}}, {"quantity": "the binding energy of the closest form calculated (r²SCAN's lowest of any within 0.15 Å of the least distance), positive where the two attract, in eV", "methods_and_checks": ["Plane-wave PAW DFT in VASP 6.6.1, at 0 K and with no zero-point energy, in one periodic supercell of the ideal crystal. The learned potential PET-MAD proposed starts, and r²SCAN relaxed them. PBEsol and RPBE are single points on those structures, scaled to each one's own volume, and might themselves prefer others. All three share r²SCAN's corrections for a denser k-mesh and for elastic images. Against five measured pairs of substitutional metals in Cu and Ag, r²SCAN's mean error is 0.03 eV (29%), and it missed our mark on their differences, so close members may be out of order. It binds six measured pairs with interstitial guests in Nb and Ta 8 to 80% too weakly, which met our mark for two interstitials, and missed it for an interstitial with a substitutional guest. Compounds haven't been checked. In three tests in Al and Cu, a larger cell moved r²SCAN's values by 0.001 to 0.08 eV (2 to 60%)."], "members": [{"member": "Al (in place of Cu)", "note": "r²SCAN's are 2.70 Å apart. Its own record lists doubts.", "r²SCAN": -0.176, "PBEsol": -0.191, "RPBE": -0.146}, {"member": "B (between the sites)", "note": "r²SCAN's are 2.15 Å apart. Its own record lists doubts.", "r²SCAN": -0.278, "PBEsol": -0.299, "RPBE": -0.209}, {"member": "C (between the sites)", "note": "r²SCAN's are 1.98 Å apart. Its own record lists doubts.", "r²SCAN": -0.042, "PBEsol": -0.066, "RPBE": 0.024}, {"member": "Cl (in place of Cu)", "note": "r²SCAN's are 2.94 Å apart.", "r²SCAN": -0.127, "PBEsol": -0.091, "RPBE": -0.078}, {"member": "Co (in place of Cu)", "note": "r²SCAN's are 2.55 Å apart. Its own record lists doubts.", "r²SCAN": 0.036, "PBEsol": 0.142, "RPBE": 0.121}, {"member": "F (in place of Cu)", "note": "r²SCAN's are 1.80 Å apart.", "r²SCAN": 0.453, "PBEsol": 0.445, "RPBE": 0.49}, {"member": "H (between the sites)", "note": "r²SCAN's are 2.03 Å apart.", "r²SCAN": -0.204, "PBEsol": -0.196, "RPBE": -0.168}, {"member": "Mn (in place of Cu)", "note": "r²SCAN's are 2.65 Å apart.", "r²SCAN": -0.088, "PBEsol": -0.047, "RPBE": -0.043}, {"member": "Mo (in place of Cu)", "note": "r²SCAN's are 2.64 Å apart. Its own record lists doubts.", "r²SCAN": 0.09, "PBEsol": 0.066, "RPBE": 0.144}, {"member": "N (between the sites)", "note": "r²SCAN's are 1.85 Å apart.", "r²SCAN": 0.38, "PBEsol": 0.346, "RPBE": 0.407}, {"member": "O (between the sites)", "note": "r²SCAN's are 1.77 Å apart.", "r²SCAN": 0.661, "PBEsol": 0.648, "RPBE": 0.693}, {"member": "P (in place of Cu)", "note": "r²SCAN's are 2.71 Å apart. Its own record lists doubts.", "r²SCAN": -0.132, "PBEsol": -0.12, "RPBE": -0.065}, {"member": "Ru (in place of Cu)", "note": "r²SCAN's are 2.52 Å apart.", "r²SCAN": 0.263, "PBEsol": 0.246, "RPBE": 0.291}, {"member": "S (in place of Cu)", "note": "r²SCAN's are 2.83 Å apart.", "r²SCAN": -0.112, "PBEsol": -0.074, "RPBE": -0.039}, {"member": "Si (in place of Cu)", "note": "r²SCAN's are 2.70 Å apart. Its own record lists doubts.", "r²SCAN": -0.162, "PBEsol": -0.169, "RPBE": -0.11}, {"member": "Ti (in place of Cu)", "note": "r²SCAN's are 2.72 Å apart.", "r²SCAN": -0.126, "PBEsol": -0.146, "RPBE": -0.071}, {"member": "W (in place of Cu)", "note": "r²SCAN's are 2.66 Å apart. Its own record lists doubts.", "r²SCAN": 0.043, "PBEsol": 0.012, "RPBE": 0.098}], "agreement": {"margin": 0.02, "all methods": {"on_each_member's_sign": {"agree": 15, "disagree": 1, "too_close_to_tell": 1}, "on_each_pair's_order": {"agree": 123, "disagree": 1, "too_close_to_tell": 12}}, "PBEsol against r²SCAN": {"on_each_member's_sign": {"agree": 16, "disagree": 0, "too_close_to_tell": 1}, "on_each_pair's_order": {"agree": 124, "disagree": 1, "too_close_to_tell": 11}, "mean_difference": 0.00159, "mean_absolute_difference_as_percent_of_the_mean_size": 13.5, "mean_absolute_difference_in_changes_between_members_as_percent_of_their_mean_size": 13.1}, "RPBE against r²SCAN": {"on_each_member's_sign": {"agree": 16, "disagree": 1}, "on_each_pair's_order": {"agree": 127, "disagree": 0, "too_close_to_tell": 9}, "mean_difference": 0.0506, "mean_absolute_difference_as_percent_of_the_mean_size": 25.5, "mean_absolute_difference_in_changes_between_members_as_percent_of_their_mean_size": 7.2}}}]}